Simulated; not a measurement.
{"formula": "V3Ga", "space_group": "Fm-3m", "property": "magnetic ordering temperature, exchange couplings and magnons", "method": {"name": "r²SCAN linear response, with a classical Monte Carlo", "program": "The DFT code and UppASD 6.0.2", "known_error": "On insulators it came within a fifth of the measured ordering temperature for 10 of 16 in our first test, but within a quarter for only 3 of 11 in a second, where it gave 0.5 to 5 times the measured one."}, "notes": ["The spins are turned slightly, with all the electrons free to relax, and the energy is mapped on E = −Σ J e·e over pairs of unit vectors, so a positive J favours parallel spins.", "The response is on a k-mesh of 512 points, with 52 empty bands and a smearing of 0.05 eV.", "The Curie–Weiss temperature is much rougher than an ordering temperature, and can have the wrong sign where couplings compete.", "A coupling's neighbours are the number of such pairs that an atom of its first site has, on average.", "With the same couplings, quantum spins S would have mean-field and Curie–Weiss temperatures (S + 1)/S times as large as these classical ones.", "An element's sites are numbered as they come in the structure.", "The remaining notes are on the crystal's structure and ground state.", "r²SCAN can choose the wrong magnetic order, or give one to a crystal that really has none."], "caution": "Some of these results are doubtful; see the notes after them.", "values": {"neel_temperature_K": 2350, "mean_field_temperature_K": 2880, "curie_weiss_temperature_K": -1300, "model_keeps_the_order": true, "magnon_bandwidth_meV": 1160, "fastest_magnon_speed_km_per_s": 270, "mean_spins_with_what_they_induce_μB": {"V2": 1.45}, "chief_couplings": [{"pair": "V2–V2", "distance_Å": 3.03, "neighbours": 6, "spins": "opposed", "J_meV": -73.2}, {"pair": "V2–V2", "distance_Å": 4.29, "neighbours": 12, "spins": "parallel", "J_meV": 20.1}, {"pair": "V2–V2", "distance_Å": 5.25, "neighbours": 4, "spins": "opposed", "J_meV": -20.3}, {"pair": "V2–V2", "distance_Å": 5.25, "neighbours": 4, "spins": "opposed", "J_meV": -14.3}, {"pair": "V2–V2", "distance_Å": 6.07, "neighbours": 6, "spins": "parallel", "J_meV": -2.1}, {"pair": "V2–V2", "distance_Å": 6.78, "neighbours": 24, "spins": "opposed", "J_meV": 1.8}, {"pair": "V2–V2", "distance_Å": 7.43, "neighbours": 24, "spins": "parallel", "J_meV": -1.3}]}, "structure": {"cell": {"a": 6.066}, "sites": [["V", "4a", 0, 0, 0], ["V", "8c", 0.25, 0.25, 0.25], ["Ga", "4b", 0.5, 0.5, 0.5]], "relaxed_in": "r²SCAN", "starting_structure": "a calculated one from the Open Quantum Materials Database"}, "ground_state": {"method": "r²SCAN", "program": "dft", "energy_above_hull_meV_per_atom": 0, "magnetic_order": "antiferromagnetic"}, "notes_on_the_results": {"notes": ["With all its spins parallel, the crystal lies 233 meV per spin above this order in r²SCAN, which is far less than in the model. So its spins don't follow the model, and none of these values can be relied on.", "Its ordering temperature is far above any that has been measured, so it is probably much too high.", "In this calculation it is an insulator, with a gap of 0.57 eV. That is judged on a k-mesh, between whose points so narrow a gap may close.", "All of one atom's couplings add up to: V2 +744 meV. In such a sum each counts as positive where it favours this order. The model fades them out between 7 and 14 Å, and each sum is of the faded ones, though the chief couplings are given whole. In the model, parallel spins lie 540 meV per spin above this order, with the structure held.", "In the model this order is stable against every small turn, so no spiral, canting or other order lies lower.", "The magnons are from linear spin-wave theory without anisotropy. The highest magnons lie above this calculation's gap of about 0.57 eV, though the theory assumes that they lie far below the electrons' own excitations. So their bandwidth may be far too high.", "The remaining notes are on the crystal's structure and ground state.", "Calculated moments can open a gap as narrow as this crystal's in one that is really a metal, as r²SCAN's do in TaSe₂, though a real gap may also be wider."]}, "run_times": {"this_property": ["r²SCAN single point (4 atoms, 7×7×7 k-mesh, spin-polarised, light settings): 5 s on 4 vCPUs (Intel Xeon).", "r²SCAN single point with exchange couplings (4 atoms, 8×8×8 k-mesh, spin-polarised): 84 s on 4 vCPUs (Intel Xeon).", "UppASD, classical Heisenberg Monte Carlo temperature scan with the model's ground state and spin waves (2 spins and 436 couplings per cell, supercells of some thousands of spins): 43 s on 16 vCPUs (AMD EPYC).", "Together these used 17 vCPU-minutes."]}}